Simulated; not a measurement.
{"formula": "Y3TaN4", "space_group": "Cmmm", "property": "band gap", "method": {"name": "HSE06, without phonons or spin–orbit coupling, but for the values that name the coupling", "program": "dft", "known_error": "In our tests HSE06 closed several narrow gaps, of up to 0.3 eV, and an optical one of 0.75 eV. A zero can also be false where the real crystal has a lower symmetry."}, "notes": ["The calculation keeps the crystal's symmetry, so it could miss a gap that needs orbitals or charges to order, or atoms to pair."], "values": {"band_gap_eV": 0.0, "band_gap_with_spin_orbit_eV": 0.0}, "structure": {"cell": {"a": 6.725, "b": 9.443, "c": 3.333}, "sites": [["Y", "2a", 0, 0, 0], ["Y", "4f", 0.25, 0.25, 0.5], ["Ta", "2b", 0.5, 0, 0], ["N", "4h", 0.2725, 0, 0.5], ["N", "4i", 0, 0.2668, 0]], "relaxed_in": "r²SCAN", "starting_structure": "a calculated one from the Alexandria database"}, "ground_state": {"method": "r²SCAN", "program": "dft", "energy_above_hull_meV_per_atom": 67, "band_gap_eV": 0.0, "band_gap_with_spin_orbit_eV": 0.0, "magnetic_order": "none"}, "notes_on_the_results": {"notes": ["When HSE06 is made self-consistent with spin–orbit coupling, there is still no gap."]}, "run_times": {"this_property": ["HSE06 single point with band energies (8 atoms, 128 k-points, bands at 6 k-points): 31 s on 16 vCPUs (AMD EPYC).", "HSE06 single point (8 atoms, 128 k-points): 28 s on 16 vCPUs (AMD EPYC).", "r²SCAN+SOC single point with band energies (8 atoms, 250 k-points, with a search for the band edges over many further k-points): 9 s on 16 vCPUs (AMD EPYC).", "HSE06+SOC single point with band energies (8 atoms, 128 k-points, bands at 3 k-points): 2.8 min on 16 vCPUs (AMD EPYC).", "Together these used 63 vCPU-minutes."]}}